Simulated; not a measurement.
{"formula": "NaNpCl4", "space_group": "Imma", "property": "band gap", "method": {"name": "HSE06, without phonons or spin–orbit coupling", "program": "dft", "known_error": "We have no test on such magnets, and in our tests on four magnetic dioxides of actinides HSE06 missed the measured gap by 0.3 eV on average."}, "notes": ["Whether the gap is direct is judged in the zone of the magnetic cell, which is twice as large as the crystal's primitive cell and folds its bands.", "Spin–orbit coupling, which is left out, splits a partly filled f shell, and may change this gap markedly.", "The remaining notes are on the crystal's structure and ground state.", "A partly filled 5f shell has several states in r²SCAN, and a calculation can end in one that is up to 0.1 eV per atom above the lowest, with another gap and another ranking of the magnetic orders.", "The ground state's moments on neptunium are the spins alone, without the orbital moments that spin–orbit coupling brings. The real moments on neptunium, and their order, may be quite different, or they may vanish.", "r²SCAN puts the filled 5f levels of neptunium too high and the empty ones too low, so the real gap may be much wider than r²SCAN's, as it was by 1.5 to 2 eV in our tests of three dioxides.", "r²SCAN+rVV10 can choose the wrong magnetic order, or give one to a crystal that really has none."], "caution": "The crystal's structure or ground state is in some doubt; see the notes after the results.", "structure": {"cell": {"a": 7.709, "b": 8.454, "c": 11.297}, "sites": [["Na", "4c", 0.25, 0.25, 0.25], ["Np", "4a", 0, 0, 0], ["Cl", "8h", 0, 0.0221, 0.2381], ["Cl", "8i", 0.2358, 0.25, 0.0015]], "relaxed_in": "r²SCAN+rVV10", "starting_structure": "a calculated one from the Alexandria database"}, "values": {"band_gap_eV": 3.74, "gap_type": "direct", "least_direct_gap_eV": 3.74, "band_gap_with_spin_orbit_eV": null}, "ground_state": {"method": "r²SCAN+rVV10", "program": "dft", "energy_above_hull_meV_per_atom": 122, "band_gap_eV": 1.88, "band_gap_with_spin_orbit_eV": 1.72, "magnetic_order": "antiferromagnetic", "kind_of_order_is_decided_in_this_method": false}, "notes_on_the_results": {"notes": ["HSE06 with spin–orbit coupling isn't set up here for magnets. The change that the coupling makes in r²SCAN+rVV10 would leave a gap of 3.57 eV, but what it does to this partly filled shell there needn't hold in HSE06.", "The remaining notes are on the crystal's structure and ground state.", "Its orders lie further apart than couplings of spins could put them, mostly by their fillings of the 5f orbitals, so the order is in doubt."]}, "run_times": {"this_property": ["HSE06 single point with band energies, 2 runs (24 atoms, 15 k-points, bands at 5 k-points, spin-polarised): 12 min each on 32 vCPUs (Intel Xeon).", "PBEsol+U single point, 2 runs (24 atoms, 4 k-points, spin-polarised): 18 to 91 s each on 4 vCPUs (Intel Xeon).", "PBEsol+U search for the lowest filling of the orbitals (24 atoms, 4 k-points, spin-polarised, light settings): 74 s on 4 vCPUs (Intel Xeon).", "Together these used 13 vCPU-hours."]}}